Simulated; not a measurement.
{"formula": "Hf2ZrNiPd3As4", "space_group": "Pm", "property": "relaxed structure and formation energy", "method": {"name": "r²SCAN", "program": "dft", "known_error": "On compounds other than oxides and halides in our tests, it missed measured formation enthalpies by 0.06 eV per atom and volumes by 1.6% on average. Its competing phases and elements may have used any of our builds. Put on one zero, their energies agreed within 0.13 meV per atom in nine of ten, but about one magnetic run in fifty ended in another state."}, "notes": ["A learned potential took the relaxation's first steps, and DFT finished it. No distortion of lower symmetry was looked for, except any that an order of spins or orbitals brings, so the crystal may be unstable against one.", "The values with spin–orbit coupling rest on a further run, with no atom moved. All the others leave it out.", "The hull is built from a list of measured and predicted phases of these elements, in the same method. Most of those were relaxed by a learned potential and then loosely by DFT, which in a few left the potential's cell as it was.", "In our tests the cohesive energies of 22 transition metals missed by 0.4 eV per atom on average, and a compound carries its elements' errors in proportion.", "The states at the Fermi level are averaged over about 0.1 eV.", "A label such as Hf1 counts that element's sites, in the structure's order.", "The formation energy is relative to hcp Hf, ω-Zr (lower in r²SCAN than its usual form), ferromagnetic fcc Ni, fcc Pd (ferromagnetic in r²SCAN, unlike the real metal; the moments lower that metal by about 10 meV per Pd atom) and black As (not its usual form).", "Our list of phases has no other structure of this formula, so none was compared."], "structure": {"cell": {"a": 6.552, "b": 3.877, "c": 7.56, "beta": 90.45}, "sites": [["Hf", "1a", 0, 0, 0], ["Hf", "1b", 0.4282, 0.5, 0.4839], ["Zr", "1a", 0.5012, 0, 0.8568], ["Ni", "1a", 0.1131, 0, 0.6257], ["Pd", "1a", 0.5866, 0, 0.2366], ["Pd", "1b", 0.3112, 0.5, 0.1133], ["Pd", "1b", 0.8245, 0.5, 0.7303], ["As", "1a", 0.1763, 0, 0.3184], ["As", "1a", 0.7228, 0, 0.5439], ["As", "1b", 0.2091, 0.5, 0.788], ["As", "1b", 0.726, 0.5, 0.0557]], "relaxed_in": "r²SCAN", "before_relaxation": {"source": "a calculated one from the Open Quantum Materials Database", "space_group": "Pm", "cell": {"a": 6.564, "b": 3.905, "c": 7.622, "beta": 90.47}, "sites": [["Hf", "1a", 0, 0, 0], ["Hf", "1b", 0.428, 0.5, 0.4864], ["Zr", "1a", 0.5016, 0, 0.8593], ["Ni", "1a", 0.1124, 0, 0.6267], ["Pd", "1a", 0.5883, 0, 0.24], ["Pd", "1b", 0.3112, 0.5, 0.1171], ["Pd", "1b", 0.8233, 0.5, 0.7336], ["As", "1a", 0.1735, 0, 0.3194], ["As", "1a", 0.7235, 0, 0.5457], ["As", "1b", 0.2095, 0.5, 0.7908], ["As", "1b", 0.7259, 0.5, 0.0593]]}}, "values": {"formation_energy_eV_per_atom": -0.847, "energy_above_hull_meV_per_atom": 22, "cohesive_energy_eV_per_atom": 5.11, "band_gap_eV": 0.0, "states_at_fermi_level_per_eV_per_atom": 0.1, "unenhanced_sommerfeld_coefficient_mJ_per_K2_per_mol_of_atoms": 0.23, "density_g_per_cm3": 9.73, "volume_Å3_per_atom": 17.46, "magnetic_order": "none", "formation_energy_with_spin_orbit_eV_per_atom": -0.844, "band_gap_with_spin_orbit_eV": 0.0, "states_at_fermi_level_with_spin_orbit_per_eV_per_atom": 0.1, "dimensions_of_bonding": 3, "is_polar": true, "nearest_neighbours_Å": {"Ni–As": 2.36, "Pd–As": 2.48, "Hf–As": 2.66, "Zr–As": 2.77}, "neighbours": {"Hf1": "5 As (1 at 2.66, 2 at 2.68 and 2 at 2.87 Å), 1 Ni at 2.93 Å, 5 Pd (2 at 2.94, 2 at 3.03 and 1 at 3.26 Å) and 2 Zr at 3.43 and 3.47 Å", "Hf2": "5 As (1 at 2.72, 2 at 2.77 and 2 at 2.83 Å), 4 Pd (2 at 2.89, 1 at 2.90 and 1 at 3.18 Å), 2 Ni at 3.03 Å and 2 Zr at 3.45 Å [1 more As at 3.79 Å]", "Zr": "5 As (2 at 2.77, 1 at 2.79 and 2 at 2.86 Å), 5 Pd (1 at 2.92, 2 at 3.02 and 2 at 3.03 Å), 1 Ni at 3.07 Å and 4 Hf (1 at 3.43, 2 at 3.45 and 1 at 3.47 Å)", "Ni": "4 As (1 at 2.36, 2 at 2.38 and 1 at 2.63 Å), 2 Pd at 2.83 Å, 3 Hf (1 at 2.93 and 2 at 3.03 Å) and 1 Zr at 3.07 Å [NiAs₄ tetrahedron, uneven bonds, angles 87 to 117°]", "Pd1": "4 As (1 at 2.48, 2 at 2.55 and 1 at 2.76 Å), 2 Pd at 2.80 Å, 3 Hf (2 at 2.89 and 1 at 3.26 Å) and 1 Zr at 2.92 Å [PdAs₄ tetrahedron, uneven bonds, angles 98 to 118°]", "Pd2": "4 As (1 at 2.54, 2 at 2.64 and 1 at 2.76 Å), 2 Pd at 2.80 Å, 3 Hf (1 at 2.90 and 2 at 2.94 Å) and 2 Zr at 3.02 Å [PdAs₄ tetrahedron, angles 95 to 119°]", "Pd3": "4 As (2 at 2.48 and 2 at 2.55 Å), 2 Ni at 2.83 Å, 2 Zr at 3.03 Å and 3 Hf (2 at 3.03 and 1 at 3.18 Å) [PdAs₄ tetrahedron, angles 95 to 119°]", "As1": "1 Ni at 2.36 Å, 3 Pd (2 at 2.64 and 1 at 2.76 Å) and 3 Hf (1 at 2.66 and 2 at 2.83 Å)", "As2": "3 Pd at 2.48 Å, 1 Ni at 2.63 Å, 2 Hf at 2.77 Å and 1 Zr at 2.79 Å", "As3": "2 Ni at 2.38 Å, 2 Pd at 2.54 and 2.55 Å, 3 Hf (1 at 2.72 and 2 at 2.87 Å) and 2 Zr at 2.77 Å", "As4": "4 Pd (3 at 2.55 and 1 at 2.76 Å), 2 Hf at 2.68 Å and 2 Zr at 2.86 Å"}, "shortest_distances_of_other_pairs_Å": {"Hf–Hf": 3.88, "Zr–Zr": 3.88, "Ni–Ni": 3.88}, "lowest_mixture_of_other_formulas": [{"formula": "Hf3Pd4As4", "space_group": "Pm", "share_of_atoms": 0.651, "formation_energy_eV_per_atom": -0.847, "structure_is_from": "OQMD"}, {"formula": "Zr2Ni3As3", "space_group": "Pnma", "share_of_atoms": 0.242, "formation_energy_eV_per_atom": -0.861, "structure_is_from": "OQMD"}, {"formula": "Zr3Pd4As4", "space_group": "Pm", "share_of_atoms": 0.064, "formation_energy_eV_per_atom": -0.934, "structure_is_from": "OQMD"}, {"formula": "ZrAs", "space_group": "P6_3/mmc", "share_of_atoms": 0.026, "formation_energy_eV_per_atom": -1.332, "structure_is_from": "the Materials Project"}, {"formula": "HfPd3", "space_group": "P6_3/mmc", "share_of_atoms": 0.017, "formation_energy_eV_per_atom": -0.881, "structure_is_from": "the Materials Project"}], "energy_above_that_mixture_meV_per_atom": 22}, "notes_on_the_results": {"notes": ["Through its 5 As, Hf1 shares edges with 2 Hf, 2 Zr, 1 Ni and 5 Pd, and corners with 4 Hf (Hf–As–Hf 130 to 137°), 4 Zr, 3 Ni and 5 Pd. Through its 5 As, Hf2 shares edges with 2 Hf, 2 Zr, 2 Ni and 4 Pd, and corners with 4 Hf (Hf–As–Hf 130 to 137°), 2 Ni and 6 Pd. Through its 5 As, Zr shares edges with 4 Hf, 2 Zr, 1 Ni and 5 Pd, and corners with 4 Hf, 3 Ni and 5 Pd. Through its 4 As, Ni shares edges with 3 Hf, 1 Zr and 2 Pd, and corners with 5 Hf, 3 Zr, 2 Ni (Ni–As–Ni 109°) and 6 Pd. Through its 4 As, Pd1 shares edges with 3 Hf, 1 Zr and 2 Pd, and corners with 3 Hf, 3 Zr, 2 Ni and 6 Pd (Pd–As–Pd 99 to 129°). Through its 4 As, Pd2 shares edges with 3 Hf, 2 Zr and 2 Pd, and corners with 5 Hf, 4 Ni and 4 Pd (Pd–As–Pd 95 to 115°). Through its 4 As, Pd3 shares edges with 3 Hf, 2 Zr and 2 Ni, and corners with 3 Hf, 2 Zr and 8 Pd (Pd–As–Pd 103 to 129°).", "No lower state came from starting with parallel or opposed spins.", "It has no gap, as the valence and conduction bands overlap, by at least 0.27 eV.", "With spin–orbit coupling it has no gap, as the valence and conduction bands overlap by at least 0.24 eV. Without it there is none, as they overlap by at least 0.27 eV. The two overlaps come from different k-points, so a change in them needn't all be the coupling's."]}, "run_times": {"relaxation_and_ground_state": ["The learned potential PET-OMat, first guess at the structure, which DFT may not use (11 atoms): 11 s on 4 vCPUs (AMD EPYC).", "r²SCAN single point, 5 runs (11 atoms): from 37 s (168 k-points, light settings) to 54 s (54 k-points, spin-polarised) on 4 vCPUs (Intel Xeon), summing to 3.9 min.", "r²SCAN single point, 8 runs: from 13 s (11 atoms, 168 k-points, spin-polarised, light settings) to 2.2 min (22 atoms, 90 k-points, spin-polarised, light settings) on 16 vCPUs, summing to 5.7 min.", "r²SCAN relaxation (11 atoms, 210 k-points, 6 steps): 21 s on 16 vCPUs (Intel Xeon).", "r²SCAN single point with band energies, 4 runs (11 atoms, 240 k-points): from 26 s (bands at 40 k-points) to 1.7 min (bands at 1,081 k-points) on 16 vCPUs (Intel Xeon), summing to 3.6 min.", "r²SCAN single point with density of states (11 atoms, 96 k-points, 768-point k-mesh for the density of states): 47 s on 16 vCPUs (Intel Xeon).", "r²SCAN+SOC single point with density of states (11 atoms, 96 k-points, 768-point k-mesh for the density of states): 93 s on 16 vCPUs (Intel Xeon).", "r²SCAN+SOC single point with band energies (11 atoms, 96 k-points, bands at 15 k-points): 43 s on 16 vCPUs (Intel Xeon).", "Together these used 3.7 vCPU-hours."]}}